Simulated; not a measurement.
{"formula": "Ba3Fe2O6", "space_group": "I4/mmm", "property": "dielectric response", "method": {"name": "r²SCAN+U (U = 2.5 eV on Fe) finite displacements for the vibrations and the Born charges, by forces and Berry phases, and HSE06 perturbation theory for the electronic permittivity, at 0 K, in its magnetic order and averaged over that order's domains", "program": "dft", "known_error": "In our tests of this method on magnetic insulators in which HSE06 gave a value, most of them with a U, the electronic permittivity was typically 5% from the measured one (12 crystals, whose mean errors reached 10%), and the static one typically 7% (15, many measured at room temperature, whose mean errors reached 21%)."}, "notes": ["Perturbation theory here doesn't take r²SCAN with spin, so the electronic permittivity is HSE06's, on the same structure.", "The indices and the reflectance, at normal incidence, hold well below the gap and above the vibrations, and the polarisability is by Clausius and Mossotti's relation. A single permittivity is a mean over directions, and the single index and the reflectance follow from the mean electronic permittivity. The principal indices are listed lowest first, and the birefringence is their spread.", "Tensors have x along a and y in the plane of a and b, and a Born tensor is that of the atom at its site's listed position, with a row for each direction of the field. An element's sites are numbered in the structure's order.", "The listed frequencies are harmonic, at Γ and transverse, with each degenerate set given once. Stability away from Γ wasn't calculated.", "The remaining notes are on the crystal's structure and ground state.", "In our tests on oxides, the gap in r²SCAN with a U missed measured ones by 0.5 eV on average, and was about as often too wide as too narrow.", "r²SCAN+U can choose the wrong magnetic order, or give one to a crystal that really has none."], "structure": {"cell": {"a": 4.003, "c": 21.476}, "sites": [["Ba", "2a", 0, 0, 0], ["Ba", "4e", 0, 0, 0.1809], ["Fe", "4e", 0, 0, 0.3963], ["O", "4e", 0, 0, 0.3083], ["O", "8g", 0, 0.5, 0.0872]], "relaxed_in": "r²SCAN+U (U = 2.5 eV on Fe)", "starting_structure": "a calculated one, made by putting other elements into a structure from the Materials Project or the Crystallography Open Database and relaxing it with the learned potential PET-OMat"}, "values": {"static_permittivity": 19.1, "electronic_permittivity": 4.41, "ionic_permittivity": 14.7, "refractive_index": 2.1, "principal_refractive_indices": [2.008, 2.145, 2.145], "birefringence": 0.137, "reflectance_below_the_gap": 0.126, "electronic_polarisability_Å3_per_formula_unit": 21.9, "static_permittivity_tensor": [[22.0, 0, 0], [0, 22.0, 0], [0, 0, 13.2]], "electronic_permittivity_tensor": [[4.6, 0, 0], [0, 4.6, 0], [0, 0, 4.03]], "born_charges_e": [{"site": "Ba1", "mean": 2.82, "tensor": [[2.3, 0, 0], [0, 2.3, 0], [0, 0, 3.86]]}, {"site": "Ba2", "mean": 2.64, "tensor": [[2.62, 0, 0], [0, 2.62, 0], [0, 0, 2.69]]}, {"site": "Fe", "mean": 3.35, "tensor": [[4.11, 0, 0], [0, 4.11, 0], [0, 0, 1.81]]}, {"site": "O1", "mean": -2.26, "tensor": [[-1.98, 0, 0], [0, -1.98, 0], [0, 0, -2.83]]}, {"site": "O2", "mean": -2.57, "tensor": [[-3.73, 0, 0], [0, -2.17, 0], [0, 0, -1.8]]}], "infrared_active_frequencies_cm-1": [91, 151, 165, 167, 243, 255, 378, 446, 574], "permittivity_that_each_adds": [0.41, 0.96, 1.96, 1.37, 3.28, 5.65, 0.52, 0.31, 0.21], "other_optical_frequencies_cm-1": [67, 124, 158, 188, 229, 248, 264, 265, 425, 449, 600], "highest_polar_longitudinal_frequency_cm-1": 638}, "ground_state": {"method": "r²SCAN+U", "program": "dft", "energy_above_hull_meV_per_atom": 0, "magnetic_order": "antiferromagnetic"}, "notes_on_the_results": {"notes": ["Of the 14.7 that the ions add to the mean permittivity, 5.65 comes from the vibration at 255 cm⁻¹ (kinetic energy 81% O and 17% Fe), 3.28 from that at 243 cm⁻¹ (76% O and 24% Fe) and 1.96 from that at 165 cm⁻¹ (40% Fe, 33% Ba and 27% O). The lowest vibration that adds 0.1 or more is at 91 cm⁻¹ (99% Ba), and adds 0.41. The polar vibrations' mean frequency, weighted by what each adds and taken over inverse squares, is 201 cm⁻¹.", "The lowest optical vibration's kinetic energy is 70% Ba, 19% Fe and 11% O, and the highest one's 81% O and 19% Fe.", "The structure's symmetry forbids piezoelectricity.", "For comparison, the crystal was relaxed again and calculated wholly in PBEsol, with a U of 3.5 eV on Fe. Its volume there is 2.5% smaller. Its gap on the k-mesh is then 1.68 eV. That gives a mean electronic permittivity of 5.64 and a static one of 21.0, with the lowest vibration at 67 cm⁻¹. That relaxation, and any run in PBEsol with phonons or Berry phases, count in this record's times, but not in its values."]}, "run_times": {"this_property": ["r²SCAN+U finite-difference Γ-point phonons with their ground state (22 atoms, 48 k-points, spin-polarised): 2.6 min on 16 vCPUs (AMD EPYC).", "r²SCAN+U single point with Berry-phase polarisation, 15 runs (22 atoms, 5×5×5 k-mesh, spin-polarised): 14 to 65 s each on 16 vCPUs (AMD EPYC), summing to 9.0 min.", "HSE06 single point (22 atoms, 24 k-points, spin-polarised): 33 s on 16 vCPUs (AMD EPYC).", "HSE06 DFPT permittivity and Born charges with their ground state (22 atoms, 24 k-points, further k-points of its own for the field's response, spin-polarised): 5.1 min on 32 vCPUs (AMD EPYC).", "PBEsol+U single point (22 atoms, 32 k-points, spin-polarised): 12 s on 4 vCPUs (AMD EPYC).", "PBEsol+U single point (22 atoms, 128 k-points, spin-polarised): 16 s on 16 vCPUs (AMD EPYC).", "PBEsol+U relaxation (22 atoms, 32 k-points, spin-polarised, 5 steps): 11 s on 16 vCPUs (AMD EPYC).", "PBEsol+U single point with band energies, 2 runs (22 atoms, 128 k-points, spin-polarised): 20 s (bands at 56 k-points) and 21 s (bands at 33 k-points) on 16 vCPUs (AMD EPYC).", "PBEsol+U DFPT Γ-point phonons, permittivity and Born charges with their ground state (22 atoms, 48 k-points, further k-points of its own for the field's response, spin-polarised): 1.8 min on 16 vCPUs (AMD EPYC).", "Together these used 6.8 vCPU-hours."]}}